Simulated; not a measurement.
{"formula": "GaAlSb2", "space_group": "P-4m2", "property": "a dopant's or impurity's charge states, levels and formation energy", "of": {"defect": "interstitial B"}, "series": ["Guests between the atoms in GaAlSb2 (P-4m2)", "B between the atoms in different crystals"], "results": {"r²SCAN+rVV10": {"method": {"name": "r²SCAN+rVV10 supercell at one k-point, searched from several starting structures in PBEsol, corrected for its size, and set against HSE06's band edges, with the energies of the states that are stable or nearly so from a larger supercell of 96 atoms at four k-points", "program": "VASP 6.6.1 for the supercells and the alignment of the band edges, and our DFT code for the host's permittivities, gap in HSE06 and competing phases, with our own scripts for the search, the relaxations and the size correction", "known_error": "As it's run here, against 10 measured levels of interstitials (all in Si or Ge), this method was 0.08 eV off on average, or 7% of the gap (18% at worst), where guessing mid-gap is 27% off. Any that it didn't find in the gap (2) count as at its edge. That passed our mark. The tests of the method as it's run here weren't blind: the calculation, and our rules for which values count, were refined after results on those cases had been seen, though nothing was fitted to them. Formation energies were checked only for 8 interstitial 3d metals in Si, and were 0.43 eV (16%) from measured ones on average, and mostly too low.", "formation_energies": "They are VASP's, all raised by 0.01 eV, which is our DFT code's difference from it on single points at a charge of +1, each with its own elements. That is because VASP's PAW files here are lighter."}, "values": {"host_band_gap_in_HSE06_eV": 1.09, "stable_charges": [1, -1], "further_charges_may_be_stable": true, "transition_levels": [{"charges": "+1/-1", "above_valence_band_eV": 0.78, "below_conduction_band_eV": 0.31}], "formation_energy_with_fermi_level_at_valence_band_top_eV": {"+2": 3.69, "+1": 2.99, "-1": 4.54}, "formation_energy_with_fermi_level_in_mid_gap_eV": 3.53, "growth_for_these_energies": {"favours_the_defect": "most", "chemical_potentials_from_elements_at_0_K_eV": {"B": 0.0}, "in_equilibrium_with": ["elemental B"]}}, "bader_charges": {"method": "Bader's partition of r²SCAN+rVV10's density in our DFT code, on VASP's structures and spins, in units of e. They are usually much smaller than formal charges.", "by_the_cell's_charge": {"+1": {"guest": -0.33, "nearest_neighbours": [{"element": "Ga", "count": 1, "mean_charge": 0.11, "in_the_perfect_crystal": 0.4}, {"element": "Sb", "count": 4, "mean_charge": -0.85, "in_the_perfect_crystal": -1.12}]}, "−1": {"guest": -0.61, "nearest_neighbours": [{"element": "Ga", "count": 2, "mean_charge": 0.45, "in_the_perfect_crystal": 0.4}, {"element": "Sb", "count": 2, "mean_charge": -0.87, "in_the_perfect_crystal": -1.12}]}}}, "second_code": {"method": "Our DFT code repeated the stable states in r²SCAN+rVV10 as single points on VASP's structures and spins, with its own PAW files and its own energies of the elements. It then searched each for a lower electronic state, with the spin free and the atoms held. The structures, the band edges, any change in a larger supercell and any hydrogen-like estimate are taken from the first calculation, so those aren't checked.", "levels_above_valence_band": {"(+1/−1)": {"VASP_eV": 0.78, "dft_eV": 0.76, "difference_as_percent_of_the_gap": -1.6}}, "formation_energy_from_the_elements_in_mid_gap": {"VASP_eV": 3.52, "dft_eV": 3.53, "difference_as_percent": 0.4}, "search_by_charge": {"+1": "It found no state more than 0.05 eV lower.", "−1": "It found no state more than 0.05 eV lower."}}}, "HSE06": {"method": {"name": "HSE06 supercell at one k-point, with the atoms relaxed from where r²SCAN+rVV10 left them after a search in PBEsol, and corrected for its size, with r²SCAN+rVV10's changes of energy in a larger supercell of 96 atoms at four k-points", "program": "Our DFT code, after the semilocal runs in VASP 6.6.1, with our own scripts for the search, the relaxations and the size correction", "known_error": "As it's run here, against 9 measured levels of interstitials (all in Si or Ge), this method was 0.13 eV off on average, or 12% of the gap (28% at worst), where guessing mid-gap is 26% off. Any that it didn't find in the gap (2) count as at its edge. That missed our pass mark, since it lacked over a fifth of the levels. It gave no value for 1 more. The tests of the method as it's run here weren't blind: the calculation, and our rules for which values count, were refined after results on those cases had been seen, though nothing was fitted to them."}, "values": {"host_band_gap_eV": 1.09, "stable_charges": [1, -1], "further_charges_may_be_stable": true, "transition_levels": [{"charges": "+1/-1", "above_valence_band_eV": 0.76, "below_conduction_band_eV": 0.33}]}}, "DD-RSH-CAM": {"method": {"name": "DD-RSH-CAM supercell at one k-point, with the atoms relaxed from where r²SCAN+rVV10 left them after a search in PBEsol, and corrected for its size, with r²SCAN+rVV10's changes of energy in a larger supercell of 96 atoms at four k-points", "program": "Our DFT code, after the semilocal runs in VASP 6.6.1, with our own scripts for the search, the relaxations and the size correction", "known_error": "As it's run here, against 9 measured levels of interstitials (all in Si or Ge), this method was 0.23 eV off on average, or 20% of the gap (54% at worst), and mostly too high, where guessing mid-gap is 26% off. Any that it didn't find in the gap (2) count as at its edge. That missed our pass mark, since it lacked over a fifth of the levels. It gave no value for 1 more. The tests of the method as it's run here weren't blind: the calculation, and our rules for which values count, were refined after results on those cases had been seen, though nothing was fitted to them."}, "values": {"host_band_gap_eV": 1.16, "stable_charges": [1, -1], "further_charges_may_be_stable": true, "transition_levels": [{"charges": "+1/-1", "above_valence_band_eV": 0.82, "below_conduction_band_eV": 0.34}]}}}, "agreement": "The functionals r²SCAN+rVV10, HSE06 and DD-RSH-CAM agree that this defect can turn positive (a donor level) or negative (an acceptor level), and that it is stable at a charge of +1 and −1. A level counts here however deep it is, and needn't dope the crystal. Further charges may be stable in each. The one level that can be compared is (+1/−1): r²SCAN+rVV10, HSE06 and DD-RSH-CAM put it 72%, 70% and 71% of the way up their gaps, and differ by 2% of the gap. These results aren't independent: the hybrids start from r²SCAN+rVV10's structures and spins, or from each other's, and try no other charge, and r²SCAN+rVV10 takes HSE06's band edges.", "formation_energy_from_the_elements_in_mid_gap": {"about": "The guest comes from its element at 0 K, and any atom that it replaces returns to its own, so no compound limits their chemical potentials. The Fermi level is in the middle of HSE06's gap, and each method has its own lowest charge there. The elements have r²SCAN's structures and magnetic orders in each method, but for weak moments and moves worth under 0.05 eV, and any change that r²SCAN found in a larger supercell is added in each. Unless it's noted otherwise, the r²SCAN and rev-vdW-DF2 values are VASP's, shifted by our DFT code's difference from it on single points in r²SCAN. The HSE06 value comes from the same code and supercells as its levels, with no dispersion forces. The rev-vdW-DF2 value comes from single points in VASP on r²SCAN's structures and spins, at each charge within 0.5 eV of the lowest in r²SCAN. HSE06's and rev-vdW-DF2's formation energies haven't been checked against measurements.", "r²SCAN+rVV10": {"program": "VASP, shifted towards our DFT code", "charge": 1, "energy_eV": 3.53}, "HSE06": {"program": "our DFT code", "charge": 1, "energy_eV": 3.62, "by_charge_with_fermi_level_at_valence_band_top_eV": {"+1": 3.07, "−1": 4.59}}, "rev-vdW-DF2": {"program": "VASP, shifted towards our DFT code", "charge": 1, "energy_eV": 3.07}, "agreement": {"on_the_sign": "they agree", "spread_eV": 0.55, "spread_as_percent_of_the_mean_size": 16}}, "explaining_quantities": {"about": "These are for the first supercell, and the charges that came out stable, except those whose energy is only an estimate. Each functional relaxes from the last one's structure, and stops once it's predicted to gain under 8 meV more (16 in r²SCAN, after its first step), so distances may be a few hundredths of an Å off its own minimum, or still the last one's. One k-point can split bonds that should be equal, by as much as 6% for a soft centre in a narrow gap, and so a splitting of that size doesn't show a real distortion. A guest's move off its site may be false too. Orbitals are Kohn–Sham ones at the supercell's one k-point, which misses the band edges, and count from that functional's own valence-band top with no correction for the cell's charge, so they aren't transition levels. The nearest atoms needn't all be bonded.", "host_band_edges_on_r²SCAN+rVV10's_structure_with_the_mean_potentials_aligned": {"r²SCAN+rVV10": {"valence_band_top_eV": 0.0, "conduction_band_bottom_eV": 0.73}, "HSE06": {"valence_band_top_eV": -0.23, "conduction_band_bottom_eV": 0.86}}, "host_static_permittivity_in_r²SCAN_principal_values": [13.6, 13.6, 13.6], "r²SCAN+rVV10": {"moments_and_shares": "within VASP's atomic spheres", "by_charge": {"+1": {"nearest_atoms_Å": {"Sb": [2.35, 2.41, 2.41, 2.42], "Ga": [2.72]}, "largest_move_of_a_host_atom_Å": 2.67, "the_cell's_moment_μB": 0, "highest_filled_orbital": {"eV": -0.22, "percent_on_the_guest": 1}, "lowest_empty_orbital": {"eV": 1.17, "percent_on_the_guest": 8}}, "-1": {"nearest_atoms_Å": {"Ga": [2.04, 2.13], "Sb": [2.26, 2.26]}, "largest_move_of_a_host_atom_Å": 1.69, "the_cell's_moment_μB": 0, "highest_filled_orbital": {"eV": -0.1, "percent_on_the_guest": 16}, "lowest_empty_orbital": {"eV": 1.26, "percent_on_the_guest": 5}}}}, "HSE06": {"moments_and_shares": "Hirshfeld's and Voronoi's, in our DFT code", "by_charge": {"+1": {"nearest_atoms_Å": {"Sb": [2.35, 2.41, 2.41, 2.43], "Ga": [2.72]}, "largest_move_of_a_host_atom_Å": 2.66, "the_cell's_moment_μB": 0, "highest_filled_orbital": {"eV": -0.24, "percent_on_the_guest": 1}, "lowest_empty_orbital": {"eV": 1.56, "percent_on_the_guest": 6}}, "-1": {"nearest_atoms_Å": {"Ga": [2.04, 2.13], "Sb": [2.26, 2.26]}, "largest_move_of_a_host_atom_Å": 1.68, "the_cell's_moment_μB": 0, "highest_filled_orbital": {"eV": -0.12, "percent_on_the_guest": 14}, "lowest_empty_orbital": {"eV": 1.64, "percent_on_the_guest": 4}}}}, "DD-RSH-CAM": {"moments_and_shares": "Hirshfeld's and Voronoi's, in our DFT code", "by_charge": {"+1": {"nearest_atoms_Å": {"Sb": [2.35, 2.41, 2.41, 2.43], "Ga": [2.72]}, "largest_move_of_a_host_atom_Å": 2.66, "the_cell's_moment_μB": 0, "highest_filled_orbital": {"eV": -0.23, "percent_on_the_guest": 1}, "lowest_empty_orbital": {"eV": 1.58, "percent_on_the_guest": 6}}, "-1": {"nearest_atoms_Å": {"Ga": [2.04, 2.13], "Sb": [2.26, 2.26]}, "largest_move_of_a_host_atom_Å": 1.67, "the_cell's_moment_μB": 0, "highest_filled_orbital": {"eV": -0.11, "percent_on_the_guest": 14}, "lowest_empty_orbital": {"eV": 1.65, "percent_on_the_guest": 4}}}}}, "structure": {"host": {"relaxed_in": "r²SCAN+rVV10", "relaxed_by": "our DFT code", "cell": {"a": 4.338, "c": 6.129}, "sites": [["Ga", "1a", 0, 0, 0], ["Al", "1c", 0.5, 0.5, 0.5], ["Sb", "2g", 0, 0.5, 0.2487]], "starting_structure": "an ordered model of a disordered alloy, made by putting other elements into a structure from the Materials Project or the Crystallography Open Database and relaxing it with the learned potential PET-OMat"}, "defect_in_r²SCAN+rVV10": {"supercell_vectors_Å": [[-4.338, -8.677, -6.129], [4.338, -8.677, 6.129], [-8.677, 4.338, 6.129]], "the_16_nearest_atoms_from_the_guest_by_charge_Å": {"+1": [["Sb", -0.01, 1.94, 1.33], ["Sb", 1.98, 0.04, -1.38], ["Sb", -1.98, 0.01, -1.38], ["Sb", 0.0, -2.0, 1.37], ["Ga", 0.0, -2.25, -1.54], ["Al", 2.14, 2.08, 2.97], ["Ga", 0.01, 4.22, -0.08], ["Al", -2.12, 2.1, 2.99], ["Al", -2.1, 2.12, -3.06], ["Al", 2.18, -2.16, 2.98], ["Al", -2.15, -2.17, 3.0], ["Ga", -4.28, -0.04, 0.02], ["Ga", 4.3, -0.05, -0.02], ["Al", 2.14, 2.14, -3.06], ["Al", 2.22, -2.13, -3.09], ["Al", -2.18, -2.16, -3.11]], "-1": [["Ga", -0.65, -0.02, -1.94], ["Ga", 2.08, 0.0, -0.43], ["Sb", -0.65, 2.05, 0.71], ["Sb", -0.66, -2.05, 0.71], ["Al", 1.56, -2.33, 2.13], ["Al", 1.59, 2.36, 2.1], ["Sb", 1.71, -0.01, -3.11], ["Sb", 1.51, 0.03, 3.42], ["Sb", 3.5, -2.16, 0.34], ["Sb", 3.52, 2.17, 0.3], ["Al", -2.98, -2.16, 1.97], ["Sb", -3.03, -0.06, -2.93], ["Al", -2.94, 2.27, 2.03], ["Ga", -0.66, 4.04, -1.1], ["Ga", -0.71, -4.08, -1.07], ["Sb", -2.94, 0.02, 3.46]]}}}, "notes": {"on all the methods": ["Charges from +3 to −1 were calculated, in a supercell of 48 atoms whose images lie 11.5 Å apart. There, at one mean-value k-point, away from Γ, VASP relaxed 171 defect structures with PBEsol, and then, with r²SCAN+rVV10, the best at each charge that the defect held. A relaxation stops, often at its first step in the second functional, once it is predicted to gain under 4 meV more in the first or 8 meV in the second (16 after its first step), and that gain is counted. One that runs out of steps may have up to 50 meV left. The size correction (after Kumagai and Oba) uses a static permittivity of 13.6. Of the structures in PBEsol, 84 began from random places, at charges of +2, +1, 0 and −1, and twelve of these came to no usable end. An earlier best structure at each such charge was also relaxed further in PBEsol, towards a tolerance of 0.2 meV. Where PBEsol left other forms near the best there, the lowest few were relaxed in r²SCAN+rVV10 too. Last, six in PBEsol began from the best structure of a nearby charge. That stage, with its finds carried to nearby charges, lowered the first supercell's own state by 0.26 eV at −1.", "Only its likeliest places and some random ones were calculated, so a lower one may have been missed.", "A guest that takes a host atom's site, and leaves that atom between the others, can count as this defect too, but the search often misses such forms. The values aren't compared with those of the two as separate defects, which may cost less.", "At a charge of +1 it has in effect taken one Ga's site in the first supercell, so the atom without a site is the host's.", "Only the nearest neighbours are listed, so longer bonds may be left out.", "Every value leaves out spin–orbit coupling, which in r²SCAN+rVV10 narrows the host's gap by 0.21 eV (28%).", "The host was relaxed with its symmetry kept. On a coarser k-mesh that both codes took, VASP's gap with the supercell's PAW files differs from our DFT code's in HSE06 by +0.032 eV (+2.9%), and in DD-RSH-CAM by +0.132 eV (+11.2%). The conduction-band bottom is set by our DFT code's gap, so depths below it from VASP's cells would change by as much against VASP's own.", "DD-RSH-CAM's share of exact exchange comes from the electronic permittivity in r²SCAN, and wasn't made self-consistent. Fitted to the screening in the random-phase approximation on r²SCAN's bands, its inverse range is 1.15 Å⁻¹.", "The search can still miss a lower structure. In 91 settled defects of a random sample, twelve further random starting structures at each charge that they held lowered the least energy at some Fermi level by over 0.1 eV in 11, in r²SCAN's first supercell. The median of those falls was 0.4 eV (17% of the gap), and the largest 1.9 eV. Counting unstable charges too, 27 of 424 states fell by over 0.1 eV. This record's search had one more round than was tested there, and how often that still misses a structure wasn't measured.", "At a charge of −1, the search's last stage replaced its earlier state, for a gain of under 0.5 eV. That earlier state could still be the lower in a larger supercell or a hybrid.", "To scale any error here, 0.1 eV is 9.1% of this crystal's gap in HSE06. The tests and other runs of ours that the methods' notes cite mostly used earlier builds of the programs."], "on r²SCAN+rVV10": ["Aligned by the mean electrostatic potential, HSE06's valence-band top lies 0.23 eV below r²SCAN+rVV10's, and its conduction-band bottom 0.13 eV above r²SCAN+rVV10's, whose gap is 0.73 eV with the supercell's settings. Unless it is said below, a deep level stays put while those edges move, so its depth changes by that edge's shift.", "With r²SCAN+rVV10, VASP also relaxed the states that are stable or nearly so in a larger supercell, of 96 atoms whose images lie 15.0 Å apart, and corrected them likewise. That changed their energies by +0.03 eV at +1, −0.18 eV at 0 and +0.15 eV at −1. In that cell they and the perfect crystal were last relaxed with four k-points in place of one, which by itself changed their energies by up to 0.09 eV, except that a state with a trapped or a widely spread carrier kept one, and takes that change from a state without it. The results include those changes, while the structures are the first cell's. Any other charge takes the change of the nearest one that was repeated. Counting from the valence-band top, the first cell alone gave (+1/−1) at 0.72 eV.", "The level (+1/−1) takes more than one electron at once (negative U), and there the charge 0 lies 0.31 eV higher by a hydrogen-like estimate.", "At a charge of +1, it has 4 Sb at 2.35 to 2.42 Å and 1 Ga at 2.72 Å, and one Ga atom has moved 2.7 Å away from it. At a charge of −1, it has 2 Ga at 2.04 to 2.13 Å and 2 Sb at 2.26 Å, and one Ga atom has moved 1.7 Å towards it.", "The search stops at a charge of −1, though the defect may have room for more electrons. So a level may be missing, and the formation energy too high where the Fermi level is high. Runs beyond it were made, but some didn't settle or moved atoms too far out for this cell.", "With the Fermi level at the valence-band top, the formation energy is 4.22 eV at a charge of +3. By these runs that charge is never stable, and in a larger cell the defect may not keep it.", "At a charge of +2, where it isn't stable, the last carriers may be the band's own, which only so small a cell holds near the defect.", "The chemical potentials rest on energies at 0 K in r²SCAN+rVV10, by our DFT code, of the elements, the host and any competing phases, each relaxed within its symmetry and searched for lower magnetic states in small cells. Those phases were picked from lists of known and predicted crystals by earlier calculations and learned potentials' estimates, so one may have been missed. Unmeasured cells that seem to be only the host with a little of the guest weren't counted."], "on HSE06": ["Our DFT code then relaxed the perfect cell and five of the defect's structures in HSE06, on the same lattice but without dispersion forces. The perfect cell's atoms moved by up to 0.01 Å, which gained 0.00 eV, and the defect's structures were given the same moves beforehand. The valence-band top and the gap of 1.09 eV are HSE06's by our DFT code for the crystal's own cell, whose atoms were relaxed likewise, but on a k-mesh and with its symmetry kept. That hardly changed the gap.", "At each structure's end our DFT code searched for a lower electronic state, with the net spin free. The atoms were held in that search, so it can miss a state that is lower only once they have moved. For the states that count it found none more than 0.03 eV lower.", "With r²SCAN+rVV10, VASP also relaxed the states that are stable or nearly so in a larger supercell, of 96 atoms whose images lie 15.0 Å apart, and corrected them likewise. That changed their energies by +0.03 eV at +1, −0.18 eV at 0 and +0.15 eV at −1. In that cell they and the perfect crystal were last relaxed with four k-points in place of one, which by itself changed their energies by up to 0.09 eV, except that a state with a trapped or a widely spread carrier kept one, and takes that change from a state without it. HSE06 wasn't run in that cell, and its energies at those charges are given the same changes. Any other charge takes the change of the nearest one that was repeated.", "As the Fermi level rises through the gap, the defect's charge goes from +1 to −1. (+1/−1) lies 0.76 eV above the valence-band top and 0.33 eV below the conduction-band bottom. It takes more than one electron at once (negative U), and there the charge 0 lies 0.28 eV higher.", "Counting from the valence-band top, the study from r²SCAN+rVV10's energies, in the same gap, has (+1/−1) at 0.78 eV.", "At a charge of +1, it has 4 Sb at 2.35 to 2.43 Å and 1 Ga at 2.72 Å, and one Ga atom has moved 2.7 Å away from it. At a charge of −1, it has 2 Ga at 2.04 to 2.13 Å and 2 Sb at 2.26 Å, and one Ga atom has moved 1.7 Å towards it.", "The defect's own relaxation in HSE06 gained 0.02 eV at +3, 0.01 eV at +2, 0.01 eV at +1, 0.01 eV at 0 and 0.01 eV at −1.", "The following capture's numbers are only for information, and aren't settled, since one of its two states isn't counted as stable. At a charge of 0 the defect can capture an electron from the conduction-band bottom, which frees 0.61 eV. The atoms then rearrange, by 21.1 amu^½ Å in mass-weighted distance, and give 1.40 eV to phonons, which is more than that, so it gives off no light. An atom moves by 1.5 Å or more, even to the nearest copy of the final structure. Any error in HSE06's gap passes into these energies. So this capture's relaxation probably includes a step from one well to another, which one pair of parabolas doesn't describe, and no phonon energy, Huang–Rhys factor, barrier or width is given. The two charges' structures weren't found in matching places and orientations, and copies that are alike in the crystal can differ in energy in this supercell at its one k-point. So the final state was relaxed again from its copy nearest the initial structure, and ended 0.10 eV higher. The relaxation above is to the state as first found, and is unsure by at least that difference, which is 7% of it. This capture is at the level (0/−1), 0.48 eV above the valence-band top and 0.61 eV below the conduction-band bottom. That isn't among the levels above, since the state at a charge of 0 misses being stable by 0.28 eV where it comes nearest. In that state, with one unpaired electron and 47% of the atoms' spin on two Ga, two Sb and one B, it has 4 Sb at 2.29 to 2.40 Å, and one Ga atom has moved 2.6 Å away from it.", "The search stops at a charge of −1, though the defect may have room for more electrons. So a level may be missing where the Fermi level is high. Runs beyond it were made, but some didn't settle or moved atoms too far out for this cell."], "on DD-RSH-CAM": ["Our DFT code then relaxed the perfect cell and five of the defect's structures in DD-RSH-CAM, on the same lattice but without dispersion forces. The perfect cell's atoms moved by up to 0.02 Å, which gained 0.02 eV, and the defect's structures were given the same moves beforehand. The valence-band top and the gap of 1.16 eV are DD-RSH-CAM's by our DFT code for the crystal's own cell, whose atoms were relaxed likewise, but on a k-mesh and with its symmetry kept. That narrowed the gap by 0.01 eV. DD-RSH-CAM's share of exact exchange falls from 100% at short range to 8% at long range, which is the inverse of the crystal's electronic permittivity, and is half way between at 0.4 Å.", "At each structure's end our DFT code searched for a lower electronic state, with the net spin free. The atoms were held in that search, so it can miss a state that is lower only once they have moved. For the states that count it found none more than 0.03 eV lower.", "With r²SCAN+rVV10, VASP also relaxed the states that are stable or nearly so in a larger supercell, of 96 atoms whose images lie 15.0 Å apart, and corrected them likewise. That changed their energies by +0.03 eV at +1, −0.18 eV at 0 and +0.15 eV at −1. In that cell they and the perfect crystal were last relaxed with four k-points in place of one, which by itself changed their energies by up to 0.09 eV, except that a state with a trapped or a widely spread carrier kept one, and takes that change from a state without it. DD-RSH-CAM wasn't run in that cell, and its energies at those charges are given the same changes. Any other charge takes the change of the nearest one that was repeated.", "As the Fermi level rises through the gap, the defect's charge goes from +1 to −1. (+1/−1) lies 0.82 eV above the valence-band top and 0.34 eV below the conduction-band bottom. It takes more than one electron at once (negative U), and there the charge 0 lies 0.22 eV higher.", "Counting from the valence-band top, the study from r²SCAN+rVV10's energies, in HSE06's gap of 1.1 eV, has (+1/−1) at 0.78 eV. That puts (+1/−1) 0.32 eV below HSE06's conduction-band bottom.", "At a charge of +1, it has 4 Sb at 2.35 to 2.43 Å and 1 Ga at 2.72 Å, and one Ga atom has moved 2.7 Å away from it. At a charge of −1, it has 2 Ga at 2.04 to 2.13 Å and 2 Sb at 2.26 Å, and one Ga atom has moved 1.7 Å towards it.", "The defect's own relaxation in DD-RSH-CAM gained 0.01 eV at +3, 0.01 eV at +2, 0.01 eV at +1, 0.01 eV at 0 and 0.01 eV at −1.", "The following capture's numbers are only for information, and aren't settled, since one of its two states isn't counted as stable. At a charge of −1 the defect can capture a hole from the valence-band top, which frees 0.60 eV. Its luminescence isn't settled, since too much of its relaxation depends on how the final state lies in the supercell, so these numbers are only for information. The atoms then rearrange, by 21.2 amu^½ Å in mass-weighted distance, and give 0.16 eV to phonons, so the emission peaks at 0.44 eV. An atom moves by 1.5 Å or more, even to the nearest copy of the final structure. Any error in DD-RSH-CAM's gap passes into these energies. So this capture's relaxation probably includes a step from one well to another, which one pair of parabolas doesn't describe, and no phonon energy, Huang–Rhys factor, barrier or width is given. The two charges' structures weren't found in matching places and orientations, and copies that are alike in the crystal can differ in energy in this supercell at its one k-point. So the final state was relaxed again from its copy nearest the initial structure, and ended 0.09 eV higher. The relaxation above is to the state as first found, and is unsure by at least that difference, which is 57% of it. This capture is at the level (0/−1), 0.60 eV above the valence-band top and 0.56 eV below the conduction-band bottom. That isn't among the levels above, since the state at a charge of 0 misses being stable by 0.22 eV where it comes nearest. In that state, with one unpaired electron and 45% of the atoms' spin on two Ga, two Sb and one B, it has 4 Sb at 2.30 to 2.40 Å, and one Ga atom has moved 2.6 Å away from it.", "The search stops at a charge of −1, though the defect may have room for more electrons. So a level may be missing where the Fermi level is high. Runs beyond it were made, but some didn't settle or moved atoms too far out for this cell."]}, "run_times": ["HSE06 single point, with a search for lower states, in our DFT code, 2 runs (48 to 49 atoms): 80 to 144 s each on 8 vCPUs (AMD EPYC).", "HSE06 relaxation, with a search for lower states, in our DFT code, 7 runs (48 to 49 atoms): 100 to 1,121 s each on 8 vCPUs (AMD EPYC, Intel Xeon).", "HSE06 band edges of the host in our DFT code (4 atoms): 7 s on 16 vCPUs (AMD EPYC).", "HSE06 relaxation of the host's own cell in our DFT code (4 atoms): 20 s on 8 vCPUs (Intel Xeon).", "HSE06 band edges of the host in our DFT code (4 atoms): 28 s on 8 vCPUs (Intel Xeon).", "DD-RSH-CAM single point, with a search for lower states, in our DFT code, 2 runs (48 to 49 atoms): 256 to 348 s each on 8 vCPUs (AMD EPYC, Intel Xeon).", "DD-RSH-CAM relaxation, with a search for lower states, in our DFT code, 7 runs (48 to 49 atoms): 182 to 2,332 s each on 8 vCPUs (AMD EPYC, Intel Xeon).", "DD-RSH-CAM band edges of the host in our DFT code (4 atoms): 7 s on 16 vCPUs (AMD EPYC).", "DD-RSH-CAM relaxation of the host's own cell in our DFT code (4 atoms): 11 s on 8 vCPUs (AMD EPYC).", "DD-RSH-CAM band edges of the host in our DFT code (4 atoms): 43 s on 8 vCPUs (Intel Xeon).", "HSE06 single point of a reference in our DFT code (12 atoms): 18 s on 8 vCPUs (AMD EPYC).", "r²SCAN+rVV10 single point, with a search for lower states, in our DFT code, 3 runs (48 to 49 atoms): 33 to 113 s each on 8 vCPUs (AMD EPYC, Intel Xeon).", "r²SCAN+rVV10 single point of a reference in our DFT code (12 atoms): 3 s on 8 vCPUs (AMD EPYC)."]}